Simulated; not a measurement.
{"formula": "BaAu2BiP", "space_group": "P2_1/m", "property": "band gap", "method": {"name": "HSE06, without phonons or spin–orbit coupling, but for the values that name the coupling", "program": "dft", "known_error": "In our tests HSE06 closed several narrow gaps, of up to 0.3 eV, and an optical one of 0.75 eV. A zero can also be false where the real crystal has a lower symmetry."}, "caution": "The crystal's structure or ground state is in some doubt; see the notes after the results.", "values": {"band_gap_eV": 0.0, "band_gap_with_spin_orbit_eV": 0.0}, "structure": {"cell": {"a": 5.384, "b": 4.32, "c": 11.142, "beta": 92.5}, "sites": [["Ba", "2e", 0.1456, 0.25, 0.2828], ["Au", "2e", 0.4155, 0.25, 0.8195], ["Au", "2e", 0.6413, 0.25, 0.4577], ["Bi", "2e", 0.7663, 0.25, 1.0121], ["P", "2e", 0.24, 0.25, 0.6195]], "relaxed_in": "r²SCAN+rVV10", "starting_structure": "a calculated one from the Open Quantum Materials Database"}, "ground_state": {"method": "r²SCAN+rVV10", "program": "dft", "energy_above_hull_meV_per_atom": 25, "band_gap_eV": 0.0, "band_gap_with_spin_orbit_eV": 0.0, "magnetic_order": "none"}, "notes_on_the_results": {"notes": ["When HSE06 is made self-consistent with spin–orbit coupling, there is still no gap.", "The remaining notes are on the crystal's structure and ground state.", "The crystal's relaxation moved far from the starting structure."]}, "run_times": {"this_property": ["HSE06 single point with band energies (10 atoms, 72 k-points, bands at 4 k-points): 33 s on 16 vCPUs (AMD EPYC).", "r²SCAN+SOC single point with band energies (10 atoms, 96 k-points, with a search for the band edges over many further k-points): 40 s on 16 vCPUs (AMD EPYC).", "HSE06+SOC single point with band energies (10 atoms, 72 k-points, bands at 1 k-point): 2.7 min on 32 vCPUs (AMD EPYC).", "r²SCAN single point (10 atoms, 40 k-points): 8 s on 4 vCPUs (AMD EPYC).", "r²SCAN single point (10 atoms, 336 k-points): 12 s on 16 vCPUs (AMD EPYC).", "r²SCAN single point with band energies (10 atoms, 180 k-points, bands at 255 k-points): 13 s on 16 vCPUs (AMD EPYC).", "Together these used 1.9 vCPU-hours."]}}